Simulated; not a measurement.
{"formula": "Y2ScN3", "space_group": "P-3m1", "property": "point defect", "of": {"defect": "Mg on Y's site"}, "method": {"name": "r²SCAN supercell at one k-point, searched from several starting structures in PBEsol, corrected for its size, and set against HSE06's band edges", "program": "VASP 6.6.1, with our DFT code for the band edges and the permittivity, and pydefect 0.10.1 for the correction", "known_error": "Twenty-four acceptors' levels were 0.26 eV from measured ones on average, and mostly too deep; formation energies were 0.5 eV off for Schottky and Frenkel pairs, nearly all in halides, and a like calculation of neutral oxygen vacancies was 0.8 eV off."}, "notes": ["Charges from +1 to −1 were calculated, in a supercell of 54 atoms whose images lie 10.1 Å apart. There, at one mean-value k-point, away from Γ, VASP relaxed nine defect structures with PBEsol, and then, with r²SCAN, the best at each charge that the defect held. A relaxation stops, often at its first step in the second functional, once it is predicted to gain under 4 meV more in the first or 8 meV in the second, and that gain is counted. One that runs out of steps may have up to 50 meV left. The size correction (after Kumagai and Oba) uses a static permittivity of 67 to 70 by axis.", "Only the nearest neighbours are listed, so longer bonds may be left out."], "caution": "Some of these results are doubtful; see the notes after them.", "structure": {"cell": {"a": 3.373, "c": 8.256}, "sites": [["Y", "2d", "1/3", "2/3", 0.3266], ["Sc", "1a", 0, 0, 0], ["N", "1b", 0, 0, 0.5], ["N", "2d", "1/3", "2/3", 0.8458]], "relaxed_in": "r²SCAN", "starting_structure": "a calculated one from the Open Quantum Materials Database"}, "values": {"host_band_gap_eV": 0.99, "stable_charges": [0, -1], "transition_levels": [{"charges": "0/-1", "above_valence_band_eV": 0.0, "below_conduction_band_eV": 0.99, "kind": "shallow acceptor"}], "formation_energy_with_fermi_level_at_valence_band_top_eV": {"0": 1.72, "-1": 1.72}, "formation_energy_with_fermi_level_in_mid_gap_eV": 1.23, "growth_for_these_energies": {"favours_the_defect": "most", "chemical_potentials_from_elements_at_0_K_eV": {"Mg": -0.85, "Y": -2.89}, "in_equilibrium_with": ["the phases into which the crystal would decompose, in its place", "N₂ gas at 1000 K and 1 bar", "solid YN from the Materials Project", "solid Mg₃N₂ from the Materials Project"]}}, "ground_state": {"method": "r²SCAN", "program": "our DFT code", "energy_above_hull_meV_per_atom": 51, "magnetic_order": "none"}, "notes_on_the_results": {"notes": ["Aligned by the mean electrostatic potential, HSE06's valence-band top lies 0.45 eV below r²SCAN's, and its conduction-band bottom 0.07 eV above r²SCAN's, whose gap is 0.46 eV with the supercell's settings. Unless it is said below, a deep level stays put while those edges move, so its depth changes by that edge's shift.", "The level (0/−1) is shallow: no deeper state of its hole was found by a search that began in PBEsol, and a hydrogen-like model with a calculated band mass of 0.46 free-electron masses binds it by under 0.01 eV.", "At a charge of −1, it has 6 N at 2.43 Å, where Y had 6 N at 2.41 Å.", "These energies put the crystal 51 meV per atom above its competing phases of other formulas, so it is taken as level with them, which narrows the chemical potentials' range or fixes them.", "With the Fermi level at the valence-band top, the formation energy is 3.43 eV at a charge of +1. By these runs that charge is never stable, and in a larger cell the defect may not keep it.", "N₂ is taken as no richer than at 1000 K and 1 bar, and all else is at 0 K. No growth is in equilibrium with so unstable a crystal. Its own atoms' chemical potentials are on average 0.05 eV higher than those that are used, and one element's may be many times that, which would shift the formation energies, but not the levels.", "The remaining notes are on the crystal's structure and ground state.", "In r²SCAN, a gap as narrow as this crystal's is often half the real one, or less."]}, "run_times": {"this_property": ["Our DFT code, r²SCAN single point (6 atoms, 144 k-points): 4 s on 4 vCPUs (Intel Xeon 6975P-C).", "Our DFT code, HSE06 single point with band energies (6 atoms, 243 k-points, bands at 1 k-point): 21 s on 16 vCPUs (AMD EPYC).", "Our DFT code, r²SCAN single point with band energies (6 atoms, 243 k-points, bands at 4 k-points): 7 s on 4 vCPUs (Intel Xeon Platinum 8488C).", "Our DFT code, r²SCAN DFPT Γ-point phonons, permittivity and Born charges with their ground state (6 atoms, 243 k-points, 1,125-point k-mesh for the density and further k-points of its own for the field's response): 87 s on 4 vCPUs (AMD EPYC 9R45).", "pydefect, finite-size charge corrections, 9 runs: 1 to 3 s each on 4 vCPUs (AMD EPYC), summing to 18 s.", "Its runs, timed or not, include those on the perfect crystal, and any on an element, but not those behind its hull of competing phases."]}}